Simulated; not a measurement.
{"formula": "MoRh2Pt4", "space_group": "C2/m", "property": "optical response and colour of a metal", "method": {"name": "r²SCAN", "program": "dft", "known_error": "In our tests on 21 metals, its reflectance near 633 nm missed the measured one by 4 percentage points in the median, but by 19 to 28 in copper, TiN and AuAl₂, and in an earlier test by 38 in VN."}, "notes": ["The spectrum is that of independent particles, without local fields or spin–orbit coupling. The free electrons' damping isn't calculated, but taken as 0.1 eV. The transitions between bands are smeared by 0.1 eV, and their lifetimes, which would smooth peaks and dips, are left out.", "A reflectance is a flat surface's at normal incidence, and the colour is that of its mirror reflection in daylight. They and ε are means over polarisations. The film is free-standing and has that mean ε, and the sunlight is AM1.5G. The sphere is far smaller than the wavelength, and a value for a range is a mean over photon energy.", "The lowest plasmon is taken as the first energy at which ε₁ rises through zero with an ε₂ under 2, or under 5 if that zero is sharp."], "structure": {"cell": {"a": 8.71, "b": 3.873, "c": 6.212, "beta": 98.69}, "sites": [["Mo", "2a", 0, 0, 0], ["Rh", "4i", 0.2883, 0, 0.8712], ["Pt", "4i", 0.1475, 0, 0.4198], ["Pt", "4i", 0.4337, 0, 0.2815]], "relaxed_in": "r²SCAN", "starting_structure": "a calculated one from the Alexandria database"}, "values": {"unscreened_plasma_energy_of_free_electrons_eV": 4.34, "least_unscreened_plasma_energy_over_polarisations_eV": 4.06, "polarisation_of_plasmon_and_onset": "in the direction in which the crystal conducts best", "lowest_plasmon_eV": null, "interband_onset_eV": null, "reflectance_percent": {"450 nm": 73, "550 nm": 75, "633 nm": 75, "650 nm": 75}, "permittivity_at_633_nm": {"ε1": -24, "ε2": 44}, "interband_ε2": {"0.5 eV": 167, "0.75 eV": 117, "1 eV": 94, "1.25 eV": 70, "1.5 eV": 60, "2 eV": 42, "3 eV": 18, "5 eV": 6.0}, "plasmonic_quality_−ε1/ε2_at_633_nm": 0.53, "colour_CIELAB": {"L*": 89, "a*": 0, "b*": 1, "C*": 1}, "sunlight_absorbed_by_an_opaque_piece_percent": 25, "daylight_through_a_10_nm_film_percent": 9, "width_of_hyperbolic_range_eV": 0.0, "absorption_of_a_small_sphere_in_water_um2_per_um3": {"400 to 700 nm": 7.2, "700 to 1350 nm": 2.0}, "mean_interband_ε2_from_800_to_2500_nm": 96}, "ground_state": {"method": "r²SCAN", "program": "dft", "energy_above_hull_meV_per_atom": 25, "magnetic_order": "none"}, "notes_on_the_results": {"notes": ["The free electrons' plasma energy is 4.34 eV (4.6 at 16° from a, 4.3 along b and 4.1 at 25° from c). The plasmon is given for light polarised in the direction in which the crystal conducts best. That polarisation's ε₁ first rises through zero at 8.87 eV, but with an ε₂ of 3.2 that is too damped to count as a plasmon. With such a loss a zero counts only if its width is under a fifth of its energy, and this one's width is more than that energy. That polarisation has no plasmon up to 24 eV.", "For light polarised in the direction in which the crystal conducts best, the ε₂ of the transitions between bands is already over 1 at 0.3 eV, the lowest energy that is looked at, so no onset is given.", "At 633 nm, depending on the polarisation, the reflectance runs from 74 to 77%, a contrast of 3 points.", "The absorption of a small sphere of it in water has no strong, clear peak between 0.5 and 5 eV, but rises to 76 μm² per μm³ by 5 eV. The sphere's plasmon needs ε₁ near −3.5 and a small ε₂."]}, "run_times": {"this_property": ["r²SCAN single point with independent-particle optics (7 atoms, 576 k-points, 130 bands, k·p interpolation between the k-points): 3.7 min on 4 vCPUs (AMD EPYC)."]}}